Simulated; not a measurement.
{"formula": "WCr2Pt8", "space_group": "Immm", "property": "electric field gradients and quadrupole couplings", "method": {"name": "r²SCAN", "program": "dft", "known_error": "These runs use the DFT code's usual PAW data, as the ground state did."}, "notes": ["The gradients are for atoms at rest. Vzz is the tensor's principal value of largest size. A coupling is the size of eQVzz/h, for the isotope's tabulated quadrupole moment Q (Stone, IAEA, INDC(NDS)-0833, 2021). A site's number counts its element's sites in the structure's order.", "Spin–orbit coupling is left out, which can move the gradients at and beside W and Pt. In our tests it moved some heavy elements' by next to nothing, and Bi's in Bi₂Se₃ by over half.", "The gradients are those of the magnetic state, whose order, uneven filling of the orbitals or slight distortion can give a site a gradient or an asymmetry that the structure's symmetry forbids. Where it makes a site's atoms differ, the largest is given. An NQR line leaves out the hyperfine field of that order, which would split it.", "The remaining notes are on the crystal's structure and ground state.", "r²SCAN puts the magnetic metals Cr, Fe and Co too low in energy beside many of their compounds, so one that has been made can seem unstable, most of all where that element is among its competing phases.", "r²SCAN can give a metal moments that are too large, or that the real one lacks, and can choose the wrong order."], "caution": "Some of these results are doubtful; see the notes after them.", "values": {"sites": {"W": {"Vzz_1e21_V_per_m2": 3.76, "asymmetry": 0.06}, "Cr": {"Vzz_1e21_V_per_m2": -0.82, "asymmetry": 0.75, "isotope": "53Cr", "quadrupole_coupling_size_MHz": 2.97, "highest_NQR_line_MHz": 1.61}, "Pt1": {"Vzz_1e21_V_per_m2": -12.0, "asymmetry": 0.62, "Vzz_axis": "along c"}, "Pt2": {"Vzz_1e21_V_per_m2": -14.3, "asymmetry": 0.23, "Vzz_axis": "along b"}, "Pt3": {"Vzz_1e21_V_per_m2": 6.11, "asymmetry": 0.49, "Vzz_axis": "at 51° to its shortest bond (to Cr)"}}}, "structure": {"cell": {"a": 3.864, "b": 7.713, "c": 11.591}, "sites": [["W", "2a", 0, 0, 0], ["Cr", "4i", 0, 0, 0.34], ["Pt", "4h", 0, 0.2403, 0.5], ["Pt", "4j", 0.5, 0, 0.1637], ["Pt", "8l", 0, 0.2554, 0.1641]], "relaxed_in": "r²SCAN", "starting_structure": "a calculated one from the Alexandria database"}, "ground_state": {"method": "r²SCAN", "program": "dft", "energy_above_hull_meV_per_atom": 74, "magnetic_order": "antiferromagnetic"}, "notes_on_the_results": {"notes": ["By Löwdin's projections in the DFT code, Pt1's d orbitals hold 8.90 electrons, and dxy + dx²−y² − (dxz + dyz)/2 − dz² is 0.00, with z along the axis of Vzz; Pt2's d orbitals hold 8.96 electrons, and dxy + dx²−y² − (dxz + dyz)/2 − dz² is −0.06, with z along the axis of Vzz; Pt3's d orbitals hold 8.95 electrons, and dxy + dx²−y² − (dxz + dyz)/2 − dz² is −0.11, with z along the axis of Vzz. These counts move charge from anions to cations, so they compare only between sites with like neighbours, and to about 0.03 electron. A positive imbalance makes Vzz more positive, but uneven p orbitals, which aren't counted, often outweigh it.", "The gradient at Pt1, Pt2 and Pt3 is what is left of large parts that cancel.", "At W and Cr, a coarser mesh of k-points may change the gradient by up to a quarter, or by 0.04 × 10²¹ V/m² where it is small.", "We haven't compared a gradient at W, Pt1, Pt2 and Pt3 with measurement, so the known error doesn't cover it."]}, "run_times": {"this_property": ["r²SCAN single point with electric field gradients (22 atoms, 528 k-points, spin-polarised): 3.3 min on 16 vCPUs (Intel Xeon).", "r²SCAN single point with electric field gradients on a coarser k-mesh as a check (22 atoms, 270 k-points, spin-polarised): 4.4 min on 16 vCPUs (Intel Xeon).", "r²SCAN single point (22 atoms, 270 k-points, spin-polarised): 2.1 min on 16 vCPUs (Intel Xeon).", "Together these used 2.6 vCPU-hours."]}}